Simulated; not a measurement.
{"formula": "BaMnSb2", "space_group": "I4/mmm", "property": "Mössbauer parameters", "of": {"nucleus": "121Sb"}, "method": {"name": "r²SCAN+rVV10", "program": "dft", "known_error": "In our tests its isomer shifts missed 16 measured ones by 0.5 mm/s on average, and its quadrupole couplings missed 83 measured ones of various elements, three of them Sb's, by 10% in the median."}, "notes": ["The parameters are for atoms at rest. The coupling is eQVzz, for a tabulated quadrupole moment Q of −543 mb (Stone, IAEA, INDC(NDS)-0833, 2021). A site's number counts its element's sites in the structure's order.", "The hyperfine field rests on the calculated magnetic order, leaves out its orbital and dipolar parts, and isn't given as a value. At Sb in Pd₂MnSb it was 15% too large (Phys. Rev. C 13, OSTI 7362589).", "The isomer shift is against InSb, from the density at the nucleus by a straight line that is fitted to measured shifts. In our tests that line put InSb itself at +0.47 mm/s, and not at zero. How well it ranks similar crystals hasn't been tested.", "Spin–orbit coupling is left out, which can move the gradients at and beside Sb. In our tests it moved some heavy elements' by next to nothing, and Bi's in Bi₂Se₃ by over half.", "The gradients are those of the magnetic state, whose order, uneven filling of the orbitals or slight distortion can give a site a gradient or an asymmetry that the structure's symmetry forbids.", "The remaining notes are on the crystal's structure and ground state.", "r²SCAN+rVV10 can give a metal moments that are too large, or that the real one lacks, and can choose the wrong order."], "caution": "The crystal's structure or ground state is in some doubt; see the notes after the results.", "values": {"sites": {"Sb1": {"isomer_shift_mm_per_s": -1.33, "quadrupole_coupling_mm_per_s": 23.17, "Vzz_1e21_V_per_m2": -52.9, "asymmetry": 0.19, "Vzz_axis": "along c", "contact_hyperfine_field_T": null}, "Sb2": {"isomer_shift_mm_per_s": 1.32, "quadrupole_coupling_mm_per_s": 0.87, "Vzz_1e21_V_per_m2": -1.99, "asymmetry": 0, "Vzz_axis": "along c", "contact_hyperfine_field_T": null}}, "mean_isomer_shift_mm_per_s": 0.0}, "structure": {"cell": {"a": 4.45, "c": 24.524}, "sites": [["Ba", "4e", 0, 0, 0.1131], ["Mn", "4d", 0, 0.5, 0.25], ["Sb", "4c", 0, 0.5, 0], ["Sb", "4e", 0, 0, 0.3163]], "relaxed_in": "r²SCAN+rVV10", "starting_structure": "a calculated one from the Materials Project"}, "ground_state": {"method": "r²SCAN+rVV10", "program": "dft", "energy_above_hull_meV_per_atom": 0, "magnetic_order": "antiferromagnetic"}, "notes_on_the_results": {"notes": ["At Sb1 the calculation gives a contact hyperfine field of size 0.1 T.", "At Sb2 the calculation gives a contact hyperfine field of zero.", "By Löwdin's projections, Sb1's valence shell holds 1.66 s and 3.40 p electrons, of which the p orbital along the axis of Vzz holds 1.47 electrons, and the two across it 0.96 each on average; Sb2's valence shell holds 1.61 s and 4.22 p electrons, of which the p orbital along the axis of Vzz holds 1.43 electrons, and the two across it 1.39 each on average. These counts move charge from anions to cations, so they compare only between sites with like neighbours, and to about 0.03 electron. They can explain a change of tens of percent in a gradient, but no smaller one. In a few test crystals an s electron was worth about −19 mm/s of shift, and a p electron +1.", "The remaining notes are on the crystal's structure and ground state.", "The ground state's bands, in r²SCAN+rVV10, touch or overlap only slightly, and that functional can close a real gap.", "Spin–orbit coupling takes the ground state's density of states at the Fermi level from 0.12 to 0.10 per eV per atom."]}, "run_times": {"this_property": ["r²SCAN+rVV10 single point with electric field gradients, 2 runs (16 atoms, spin-polarised): 29 s (196 k-points) and 30 s (392 k-points) on 16 vCPUs (AMD EPYC).", "r²SCAN+rVV10 single point (16 atoms, 196 k-points, spin-polarised): 34 s on 16 vCPUs (AMD EPYC).", "Together these used 25 vCPU-minutes."]}}